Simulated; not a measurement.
{"subject": "A step of wet etching: the Mo–O bond of MoO₂(OH)–OMoO₂OH, attacked in water by H₃O⁺ (hydrolysis), with 6 further water molecules", "context": "The cluster is a free molecule that stands for one site of MoO₃, as on the metal in an oxidising bath, with no lattice to hold it. A metal starts with at most four neighbours here, fewer than it has in many solids, and so may react far more easily than its film. Its levels include its uptake of water, which is taken to be fast, so they aren't like for like with a nonmetal's. It can take up only the case's own few waters, which it shares with any second metal, so it may still have too few. The etchant is met in acid baths. Clusters and etchants are crossed systematically, so this needn't be a workable etch, and one step's rate isn't a film's etch rate.", "cluster_smiles": "[O]=[Mo](=[O])([OH])[O:2][Mo:1](=[O])(=[O])[OH]", "etchant_smiles": "[OH3+:3]", "numbered_atoms": "1 is the centre, 2 leaves it, and 3 or an atom like it attacks. Protons on N, O, S and halogens are free to move, so the names are of the starting forms.", "total_charge": 1, "method": {"search": "A learned potential (OrbMol-v2), with a correction for the solvent that we fitted to DFT, searched at random for the complexes, intermediates and saddles, with protons passing directly or by way of the other molecules. It kept only paths on which the named etchant breaks the named bond, though a water may bind the centre too, and which leave the cluster's other bonds whole. So an attack by another of the molecules, on another bond or on a capping group may be faster. It also left out structures with a further bridge to a metal, which can be much lower. Most of that search ran on a quicker network that we taught to copy the potential, which then refined the lowest. A second search tried more of the waters on each metal, and other ways of sharing them and their protons, at the minima and saddles of the likelier paths, and a third did so again at those that then seemed to decide the barrier. DFT converged those that seemed clearly lower, and ωB97M-V chose among them. B3LYP-D4 binds each of a metal's ligands about 10 kJ/mol more weakly than ωB97M-V. That, and its liking for H₃O⁺, were then allowed for in choosing those forms, the paths and the side wells. All structures are closed shells, so no path by way of radicals, or of the solid's own electrons and holes, was searched.", "structures_and_vibrations": "B3LYP-D4 in PySCF, in a C-PCM continuum of water with SMD's radii (but at least 2 Å for metals), then converged the lowest candidates, followed each saddle downhill to both its ends by relaxations in short steps, and gave the vibrations, by differences of its forces. Its basis is def2-SVP on H to F, and def2-TZVP on heavier atoms without the main groups' f functions, with diffuse functions on N, chalcogens and halogens. Every structure, vibration and energy here is from DFT or beyond. ", "energies": "Final energies are single points by PySCF, in the def2-TZVPD basis with density fitting, in SMD's continuum of water at 25 °C, with SMD18's radii for Br and I and at least 2 Å for each metal. Elements past Kr have def2's scalar-relativistic core potentials, and there is no other relativity, no spin–orbit coupling and no counterpoise correction. The second continuum is C-PCM, with 1.2 times the van der Waals radii (1.32 Å for H, and at least 2.4 Å for metals) and no surface tensions. The values in a vacuum are on the same structures. There most ions with two or more negative charges don't bind their last electrons, which only the basis holds in. CCSD(T) is a composite estimate of its basis limit in a vacuum, with ωB97M-V's solvation energy added: Hartree–Fock in quadruple zeta, MP2's correlation extrapolated from triple and quadruple zeta (both by PySCF), and Psi4's DLPNO-CCSD(T) less its local MP2 in triple zeta, with its normal cut-offs, but for a tight one on pairs and looser ones on triples. The bases are jun-cc-pV(n+d)Z for H, B to F and Al to Cl, cc-pwCVnZ for the d block, and aug-cc-pwCVnZ less its highest diffuse shell for the heavier p block, with core potentials from Cu on. The d block's outer cores and the heavier p block's d shells are correlated, and other cores are frozen. On 14 small reactions of ours, the local approximation was 0.014 eV (0.6% of their mean size) from canonical CCSD(T) on average, and at most 0.04 eV (3%), and bound every complex a little too weakly.", "charges_and_bond_orders": "Charges, Wiberg's bond orders (both in intrinsic atomic orbitals) and frontier levels are ωB97M-V's in SMD. Atoms are numbered by their lines in that point's own structure, and angles are in degrees.", "free_energies": "A free energy adds to each method's energy the zero-point and thermal terms of a rigid rotor and harmonic oscillator, with Grimme's free-rotor entropy for soft modes, at 1 mol/L. Each state is the lowest arrangement that was found for it, with no symmetry number or entropy of conformers, so values are for one bond. Changes of conformer and of hydrogen bonds, the moves of protons away from an intermediate's centre or within the reactants' and products' complexes, and a metal's uptake of water are all taken to be fast.", "barriers_and_rates": "The barrier is the largest rise in free energy along the path, from the separate reactants, their complex, or any intermediate that is reached before that rise's top. B3LYP-D4, with estimated thermal terms, judges which minima off the path are so reached. But where such a minimum seemed deep enough to raise the barrier, and its way in lay within about 30 kJ/mol of that top, ωB97M-V at 25 °C settles it for all methods. Every method's barrier is along the path that is lowest by ωB97M-V, which needn't be its own lowest. Rates are Eyring's, with no tunnelling or recrossing. The continuum is that of pure water at 25 °C at every temperature, which is a rough stand-in for a hot or concentrated bath, and its own entropy is counted in the energy. Bringing molecules together costs a gas's entropy here, so a barrier from the separate reactants probably grows too fast with temperature, by roughly 15 kJ/mol in 100 K, and these rates give no reliable activation energy."}, "known_errors": "These calculations missed their check against measurements, in every method. On 31 measured rates of molecules in water, ωB97M-V's barriers are 13 kJ/mol (17%) off on average, which is over a hundredfold in rate. It orders 49 of 53 clearly different pairs of molecules' rates rightly, but its differences are about as far off as the measured ones are large. Against 19 etch rates of Si, Ge and their compounds, each taken as one site's barrier, it's 27 kJ/mol (30%) off, and orders only 16 of 21 clear pairs rightly, so it doesn't predict selectivities. Its 22 activation energies are 30 kJ/mol (51%) too low on average. No molecule tested an oxidation, fluoride's attack on Si, or any bond of Si or Ge but Si–O, and nothing tested HfO₂, ZrO₂, a low-k film or any III–V compound but AlN. For metals, ωB97M-V's barriers are 15 kJ/mol (29%) too low on average for eight exchanges on dissolved Al and Ga. Against nine etch rates of metals' oxides they are 44 (54%) too low, and order only 8 of 14 clear pairs rightly. Water's own path also runs in such a bath, so a barrier above water's doesn't mean that this etchant slows the step. In our own tests, three new searches in place of the one, with an earlier and less thorough way of following them up, moved 102 barriers by 4 kJ/mol (6%) on average, 13 of them by over 10, and by at most 26. Converging and vibrating the structures again in a triple-zeta basis on every atom moved 21 smaller cases' barriers by 1.2 kJ/mol (1.4%) on average, and by at most 4. The forces leave out the grid's response. Adding it, on a finer grid, moved 34 structures' free energies by 0.3 kJ/mol on average (0.4% of a typical barrier), and by at most 3.", "separate_reactants": {"about": "The zero of every level is the cluster alone at 1 mol/L, and the etchant together with its waters at 1 mol/L, each in the continuum. Its metal has taken up no more water there, so the other levels include any that it then binds. The etchant's waters are arranged as in a further search, for forms with fewer hydrogen bonds, whose softer vibrations lower the free energy. ", "cluster": {"centre": "Mo6", "centre's_charge": 1.97, "centre's_neighbours": [{"atoms": "Mo6–O5", "group": "O(Mo), which leaves", "length_ang": 1.88, "bond_order": 0.76, "charge": -0.8, "hydrogen_bonds_accepted": 0}, {"atoms": "Mo6–O7", "group": "O", "length_ang": 1.697, "bond_order": 1.72, "charge": -0.62, "hydrogen_bonds_accepted": 0, "angle_from_the_leaving_atom": 110}, {"atoms": "Mo6–O8", "group": "O", "length_ang": 1.695, "bond_order": 1.73, "charge": -0.61, "hydrogen_bonds_accepted": 0, "angle_from_the_leaving_atom": 108}, {"atoms": "Mo6–O9", "group": "OH", "length_ang": 1.867, "bond_order": 0.87, "charge": -0.77, "hydrogen_bonds_accepted": 0, "angle_from_the_leaving_atom": 111}], "highest_filled_eV": -11.493, "lowest_empty_eV": -0.696, "imaginary_modes_counted_as_real_per_cm": ["28i"]}, "etchant_with_its_waters": {"molecules": "H₃O⁺ + 6 H₂O", "highest_filled_eV": -11.662, "imaginary_modes_counted_as_real_per_cm": ["61i", "9i"]}}, "mechanism": "hydrolysis, in which the metal's uptake of water isn't counted as a step of its own", "lowest_path_found": [{"point": "the reactants' complex", "molecules": "Mo₂H₁₁O₁₁⁺ + 3 H₂O", "free_energy_at_25_C_kJ_per_mol": {"ωB97M-V": -5.4, "PBE0-D3(BJ)": 19.1, "r²SCAN-D4": -5.0, "LC-ωPBE-D3(BJ)": 2.1, "ωB97M-V in C-PCM": -35.7}, "energy_without_thermal_terms_by_ωB97M-V_kJ_per_mol": -109.7, "centre": "Mo6", "centre's_charge": 1.9, "centre's_neighbours": [{"atoms": "Mo6–O5", "group": "O(Mo), which leaves", "length_ang": 1.962, "bond_order": 0.57, "charge": -0.75, "hydrogen_bonds_accepted": 0}, {"atoms": "Mo6–O3", "group": "OH₂", "length_ang": 2.368, "bond_order": 0.18, "charge": -0.76, "hydrogen_bonds_accepted": 0, "angle_from_the_leaving_atom": 80}, {"atoms": "Mo6–O7", "group": "O", "length_ang": 1.699, "bond_order": 1.77, "charge": -0.57, "hydrogen_bonds_accepted": 0, "angle_from_the_leaving_atom": 99}, {"atoms": "Mo6–O8", "group": "OH", "length_ang": 1.915, "bond_order": 0.79, "charge": -0.8, "hydrogen_bonds_accepted": 0, "angle_from_the_leaving_atom": 150}, {"atoms": "Mo6–O9", "group": "O", "length_ang": 1.716, "bond_order": 1.64, "charge": -0.63, "hydrogen_bonds_accepted": 1, "angle_from_the_leaving_atom": 96}, {"atoms": "Mo6–O11", "group": "OH₂", "length_ang": 2.302, "bond_order": 0.22, "charge": -0.74, "hydrogen_bonds_accepted": 0, "angle_from_the_leaving_atom": 75}]}, {"point": "saddle 1", "what": "Between the two ends of its descents, Mo6–O5 breaks.", "unstable_mode_per_cm": "77i", "that_mode_mostly_changes": ["O5–Mo6"], "free_energy_at_25_C_kJ_per_mol": {"ωB97M-V": 32.9, "PBE0-D3(BJ)": 54.2, "r²SCAN-D4": 29.5, "LC-ωPBE-D3(BJ)": 38.6, "ωB97M-V in C-PCM": 11.4}, "energy_without_thermal_terms_by_ωB97M-V_kJ_per_mol": -62.9, "centre": "Mo6", "centre's_charge": 1.9, "centre's_neighbours": [{"atoms": "Mo6–O5", "group": "O(Mo), which leaves", "length_ang": 2.614, "bond_order": 0.1, "charge": -0.62, "hydrogen_bonds_accepted": 0}, {"atoms": "Mo6–O7", "group": "O", "length_ang": 1.713, "bond_order": 1.67, "charge": -0.6, "hydrogen_bonds_accepted": 1, "angle_from_the_leaving_atom": 84}, {"atoms": "Mo6–O8", "group": "OH", "length_ang": 1.978, "bond_order": 0.61, "charge": -0.81, "hydrogen_bonds_accepted": 1, "angle_from_the_leaving_atom": 74}, {"atoms": "Mo6–O9", "group": "OH", "length_ang": 1.888, "bond_order": 0.83, "charge": -0.81, "hydrogen_bonds_accepted": 0, "angle_from_the_leaving_atom": 76}, {"atoms": "Mo6–O15", "group": "O", "length_ang": 1.698, "bond_order": 1.75, "charge": -0.59, "hydrogen_bonds_accepted": 0, "angle_from_the_leaving_atom": 170}, {"atoms": "Mo6–O16", "group": "OH₂", "length_ang": 2.303, "bond_order": 0.22, "charge": -0.76, "hydrogen_bonds_accepted": 0, "angle_from_the_leaving_atom": 81}]}, {"point": "the products' complex", "molecules": "MoH₇O₆⁺ + MoH₆O₆ + 2 H₂O", "free_energy_at_25_C_kJ_per_mol": {"ωB97M-V": 21.1, "PBE0-D3(BJ)": 48.0, "r²SCAN-D4": 21.1, "LC-ωPBE-D3(BJ)": 30.2, "ωB97M-V in C-PCM": 0.5}, "energy_without_thermal_terms_by_ωB97M-V_kJ_per_mol": -78.2, "centre": "Mo6", "centre's_charge": 1.91, "centre's_neighbours": [{"atoms": "Mo6–O5", "group": "OH(Mo), which leaves", "length_ang": 6.259, "bond_order": 0, "charge": -0.77, "hydrogen_bonds_accepted": 0}, {"atoms": "Mo6–O7", "group": "OH", "length_ang": 1.96, "bond_order": 0.64, "charge": -0.8, "hydrogen_bonds_accepted": 1}, {"atoms": "Mo6–O8", "group": "O", "length_ang": 1.7, "bond_order": 1.75, "charge": -0.59, "hydrogen_bonds_accepted": 0}, {"atoms": "Mo6–O9", "group": "OH₂", "length_ang": 2.341, "bond_order": 0.19, "charge": -0.75, "hydrogen_bonds_accepted": 0}, {"atoms": "Mo6–O12", "group": "OH₂", "length_ang": 2.352, "bond_order": 0.19, "charge": -0.73, "hydrogen_bonds_accepted": 0}, {"atoms": "Mo6–O14", "group": "OH", "length_ang": 1.914, "bond_order": 0.78, "charge": -0.81, "hydrogen_bonds_accepted": 0}, {"atoms": "Mo6–O15", "group": "O", "length_ang": 1.717, "bond_order": 1.62, "charge": -0.61, "hydrogen_bonds_accepted": 2}]}], "barrier": {"at_25_C_kJ_per_mol": {"ωB97M-V": 38.2, "PBE0-D3(BJ)": 54.2, "r²SCAN-D4": 34.5, "LC-ωPBE-D3(BJ)": 38.6, "ωB97M-V in C-PCM": 47.1}, "range_over_the_methods_kJ_per_mol": 19.7, "that_range_as_percent_of_ωB97M-V's_barrier": 52, "by_ωB97M-V_it_runs": "from the reactants' complex to saddle 1", "its_parts_by_ωB97M-V_kJ_per_mol": {"energy_in_a_vacuum": 37.8, "the_continuum": 9.0, "zero_point_energy": -7.1, "thermal_enthalpy": -1.1, "minus_T_times_entropy": -0.5}, "the_same_rise_by_the_structures'_B3LYP-D4_kJ_per_mol": 43.2}, "rates": [{"celsius": 25, "barrier_by_ωB97M-V_kJ_per_mol": 38.2, "log10_of_the_rate_per_second_with_1_mol_per_L_of_etchant": {"ωB97M-V": 6.1, "PBE0-D3(BJ)": 3.3, "r²SCAN-D4": 6.7, "LC-ωPBE-D3(BJ)": 6.0, "ωB97M-V in C-PCM": 4.5}}, {"celsius": 80, "barrier_by_ωB97M-V_kJ_per_mol": 47.1, "log10_of_the_rate_per_second_with_1_mol_per_L_of_etchant": {"ωB97M-V": 5.9, "PBE0-D3(BJ)": 2.8, "r²SCAN-D4": 6.4, "LC-ωPBE-D3(BJ)": 5.1, "ωB97M-V in C-PCM": 5.9}}, {"celsius": 160, "barrier_by_ωB97M-V_kJ_per_mol": 67.4, "log10_of_the_rate_per_second_with_1_mol_per_L_of_etchant": {"ωB97M-V": 4.8, "PBE0-D3(BJ)": 2.3, "r²SCAN-D4": 5.2, "LC-ωPBE-D3(BJ)": 4.1, "ωB97M-V in C-PCM": 7.2}}], "net_reaction": {"about": "That bond's reaction with the neutral reagent, between separate molecules in the continuum with no explicit water, each at 1 mol/L but for water, which is pure. Against eight measured equilibria, ωB97M-V's net reactions are 28 kJ/mol (109%) too favourable for the four in which HF replaces a borate's OH, and 6 (47%) off on average for the rest.", "smiles": "O + [O]=[Mo](=[O])([OH])[O][Mo](=[O])(=[O])[OH] >> [O]=[Mo](=[O])([OH])[OH] + [O]=[Mo](=[O])([OH])[OH]", "free_energy_at_25_C_kJ_per_mol": {"ωB97M-V": 1.7, "PBE0-D3(BJ)": 5.8, "r²SCAN-D4": 2.4, "LC-ωPBE-D3(BJ)": 6.6, "CCSD(T)": 15.6, "ωB97M-V in C-PCM": -2.0}, "energy_without_thermal_terms_by_ωB97M-V_kJ_per_mol": 19.5}, "starts_in_the_search": 10066, "series": ["MO₂(OH)–OMO₂OH, in which what changes is the element M", "MoO₂(OH)–OMoO₂OH with each etchant"], "structures_ang": {"the separate cluster": ["O 0.013 0.832 -2.370", "Mo 0.244 -0.690 -1.662", "O 1.974 -1.318 -1.981", "O -0.847 -1.778 -2.377", "O -0.124 -0.597 0.179", "Mo -0.273 0.577 1.640", "O 0.750 1.913 1.423", "O 0.221 -0.248 3.037", "O -2.016 1.222 1.820", "H 2.702 -0.685 -2.125", "H -2.645 0.774 2.417"], "the reactants' complex": ["O -0.586 2.606 -0.131", "Mo 0.319 1.404 0.688", "O -0.455 -2.310 -1.173", "O 1.832 2.113 1.014", "O 0.663 0.205 -0.639", "Mo 1.682 -1.307 -1.364", "O 3.107 -0.488 -1.793", "O 1.840 -2.777 -2.582", "O 2.031 -2.032 0.152", "O -0.315 2.101 2.654", "O 0.532 -0.464 -3.170", "O -2.502 -0.541 -1.274", "O -1.325 1.463 -2.662", "O -1.629 0.306 1.084", "O 0.827 -0.384 2.052", "O 1.452 1.045 4.330", "H 0.289 1.816 3.400", "H 2.288 1.530 4.428", "H -1.221 1.856 2.907", "H -2.255 0.190 -1.893", "H -1.098 2.047 -1.910", "H -0.134 0.253 -3.004", "H 0.103 -1.119 -3.743", "H -1.232 -1.698 -1.247", "H 1.111 -3.420 -2.564", "H -1.666 2.039 -3.363", "H -0.558 -2.757 -0.318", "H -1.476 -0.485 1.626", "H -2.049 -0.016 0.234", "H 1.261 -0.128 2.895", "H 1.389 -1.049 1.598", "H 1.200 0.776 5.228", "H -3.424 -0.775 -1.458"], "saddle 1": ["O -2.514 0.950 -0.676", "Mo -1.681 -0.259 0.461", "O -2.673 -1.622 0.275", "O -0.700 1.635 1.319", "O -0.205 -0.655 -0.319", "Mo 2.352 -0.476 0.189", "O 1.925 0.982 0.979", "O 1.598 -1.625 1.612", "O 2.211 0.009 -1.630", "O -0.126 -3.512 -1.300", "O -0.765 -0.959 2.274", "O -1.131 3.170 -0.895", "O -3.112 0.456 2.063", "O 0.957 2.292 -2.417", "O 4.029 -0.636 0.404", "O 2.301 -2.571 -0.766", "H -0.825 2.397 0.706", "H 1.701 0.825 -1.879", "H 0.646 2.134 -3.324", "H 1.395 -2.947 -0.970", "H -0.385 -4.267 -0.749", "H 0.207 -1.243 2.110", "H -0.684 -2.777 -0.996", "H 1.692 -2.584 1.494", "H -0.792 -0.384 3.057", "H -3.417 -0.213 2.699", "H -2.808 1.215 2.591", "H -1.487 4.033 -1.155", "H 1.663 2.953 -2.511", "H 0.276 1.481 1.326", "H -2.077 1.832 -0.883", "H 2.796 -2.606 -1.601", "H -0.367 2.973 -1.492"], "the products' complex": ["O -0.584 3.944 -0.041", "Mo 0.272 2.508 0.231", "O 0.770 1.989 -1.318", "O -1.362 1.179 0.152", "O 1.837 3.240 1.002", "Mo -0.188 -2.129 -1.497", "O -1.278 -0.524 -1.773", "O -1.410 -3.312 -1.518", "O 1.385 -0.536 -2.181", "O 0.231 0.375 3.608", "O -1.663 -0.726 2.006", "O -0.404 -2.030 -3.837", "O -0.606 2.547 2.337", "O 1.331 -3.205 -1.948", "O 0.146 -1.823 0.159", "O 1.241 0.592 1.075", "H -1.347 0.557 -0.652", "H 1.214 0.386 -1.877", "H 2.584 2.633 1.151", "H 0.402 0.177 4.541", "H -0.516 -0.194 3.311", "H -2.537 -1.124 2.140", "H -1.157 -1.358 1.454", "H 0.323 -1.545 -4.263", "H 2.301 -0.745 -1.943", "H -0.469 3.400 2.779", "H -0.297 1.841 2.968", "H -1.596 -0.315 -2.665", "H 1.326 -3.716 -2.774", "H -1.544 0.585 0.937", "H -0.441 -2.893 -4.283", "H 1.129 0.465 2.045", "H 0.907 -0.242 0.674"]}, "run_times": ["search by a learned potential (OrbMol-v2) plus a model of solvation (33 atoms): 847 s on 32 vCPUs (AMD EPYC).", "convergence of saddles, with the descents to their ends, by B3LYP-D4 in C-PCM water, in PySCF, 2 runs (33 atoms): 1,603 to 2,470 s each on 16 vCPUs (AMD EPYC, Intel Xeon).", "relaxation of the lowest candidates by B3LYP-D4 in C-PCM water, in PySCF, 6 runs (33 atoms): 179 to 1,358 s each on 16 vCPUs (AMD EPYC, Intel Xeon).", "search by a learned potential (OrbMol-v2) plus a model of solvation, 5 runs (11 to 33 atoms): 103 to 949 s each on 16 vCPUs (AMD EPYC).", "vibrations by B3LYP-D4 in C-PCM water, in PySCF, 3 runs (33 atoms): 1,379 to 1,769 s each on 32 vCPUs (AMD EPYC).", "def2-TZVPD single points in PySCF, in four functionals in SMD water, and in ωB97M-V also in C-PCM and a vacuum, 7 runs (33 atoms): 1,726 to 2,441 s each on 8 vCPUs (AMD EPYC, Intel Xeon).", "relaxation of the lowest candidates by B3LYP-D4 in C-PCM water, in PySCF (11 atoms): 548 s on 8 vCPUs (Intel Xeon).", "vibrations by B3LYP-D4 in C-PCM water, in PySCF, 2 runs (11 to 22 atoms): 165 to 265 s each on 16 vCPUs (AMD EPYC).", "relaxation of the lowest candidates by B3LYP-D4 in C-PCM water, in PySCF, 3 runs (3 to 22 atoms): 17 to 239 s each on 4 vCPUs (AMD EPYC).", "search by a learned potential (OrbMol-v2) plus a model of solvation, 2 runs (3 to 7 atoms): 10 to 157 s each on 4 vCPUs (AMD EPYC).", "vibrations by B3LYP-D4 in C-PCM water, in PySCF, 2 runs (3 to 7 atoms): 7 to 68 s each on 4 vCPUs (AMD EPYC).", "def2-TZVPD single points in PySCF, in four functionals in SMD water, and in ωB97M-V also in C-PCM and a vacuum, 4 runs (3 to 22 atoms): 18 to 608 s each on 4 vCPUs (AMD EPYC, Intel Xeon)."]}